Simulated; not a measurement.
{"formula": "Sc5Ge3", "space_group": "I4/mcm", "property": "Bader charges", "method": {"name": "r²SCAN, with Bader's analysis of the density", "program": "our DFT code", "known_error": "In our tests on over 100 crystals, our DFT code's and VASP's mean charges of an element differed by 0.01 e in the median, and by about 0.3 e at most, in perchlorates, where our DFT code's match a calculation with all the electrons."}, "notes": ["Sites are numbered by element in the order of the structure's list, and are given only where an element's atoms differ by 0.05 e or more.", "A Bader charge is not an oxidation state: in a salt it's usually smaller, and in an alloy it also counts how the atoms share the space.", "Our own script averages the atoms' charges, and gives any maximum of the density on a bond between two like atoms of a non-metal or metalloid to those atoms.", "Electrons between the atoms, as in an electride, count as an atom's unless the density has a maximum there."], "caution": "The crystal's structure or ground state is in some doubt; see the notes after the results.", "values": {"mean_charges_e": {"Sc": 1.35, "Ge": -2.15}, "charges_of_unlike_sites_e": {"Sc1": 1.44, "Sc2": 1.32, "Ge1": -2.38, "Ge2": -2.03}, "mean_basin_volumes_Å3": {"Sc": 13.3, "Ge": 30.8}, "electrons_outside_the_atoms_per_formula_unit": 0.31}, "structure": {"cell": {"a": 7.21, "c": 12.445}, "sites": [["Sc", "4c", 0, 0, 0], ["Sc", "16l", 0.1601, 0.6601, 0.147], ["Ge", "4a", 0, 0, 0.25], ["Ge", "8h", 0.3586, 0.8586, 0]], "relaxed_in": "r²SCAN", "starting_structure": "a calculated one from the Alexandria database"}, "ground_state": {"method": "r²SCAN", "program": "our DFT code", "energy_above_hull_meV_per_atom": 90, "magnetic_order": "ferromagnetic", "kind_of_order_is_decided_in_this_method": false}, "notes_on_the_results": {"notes": ["The density has maxima away from the nuclei, whose 0.31 electrons per formula unit belong to no atom.", "The remaining notes are on the crystal's structure and ground state.", "The crystal lies 90 meV per atom above another structure of this formula, one from the Materials Project in space group P6_3/mcm.", "The magnetic order is undecided, since a rougher run with opposed spins, which are slight within the atomic spheres, ended near or below parallel spins and wasn't followed up. DFT often gives a metal weak moments that the real one lacks, so this one's may not be real."]}, "run_times": {"this_property": ["Our DFT code, r²SCAN single point with Bader charges (16 atoms, 288 k-points, spin-polarised): 39 s on 16 vCPUs (AMD EPYC)."]}}